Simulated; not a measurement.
{"formula": "MoNiPt2", "space_group": "Pmmn", "property": "plasma frequency and Fermi velocity", "method": {"name": "r²SCAN", "program": "The DFT code and BoltzTraP2 26.3.1", "known_error": "In our tests on 28 metals, its plasma frequencies missed the measured ones by 13% in the median and were mostly too high, most of all in the magnets Fe and FeSn, at 1.7 and 2.6 times the measured."}, "notes": ["BoltzTraP2 interpolated the bands from 784 irreducible k-points. The sums over the Fermi surface are at 300 K, without spin–orbit coupling. The plasma frequency is Drude's, unscreened. All electrons are taken to have one mean free path λ, which isn't calculated. Correlations that make electrons heavier are left out."], "structure": {"origin_choice": 2, "cell": {"a": 4.433, "b": 5.356, "c": 4.737}, "sites": [["Mo", "2a", 0.25, 0.25, 0.1544], ["Ni", "2b", 0.25, 0.75, 0.1564], ["Pt", "4e", 0.25, 0.501, 0.6744]], "relaxed_in": "r²SCAN", "starting_structure": "a calculated one, made by putting other elements into a structure from the Materials Project or the Crystallography Open Database and relaxing it with the learned potential PET-OMat"}, "values": {"plasma_frequency_eV": 3.68, "rms_fermi_velocity_1e5_m_per_s": 2.71, "resistivity_times_mean_free_path_1e-16_ohm_m2": 11.6, "lowest_plasma_frequency_eV": 2.35, "highest_plasma_frequency_eV": 5.07, "resistivity_times_mean_free_path_along_best_axis_1e-16_ohm_m2": 6.26, "resistivity_times_mean_free_path_along_worst_axis_1e-16_ohm_m2": 26.4}, "ground_state": {"method": "r²SCAN", "program": "dft", "energy_above_hull_meV_per_atom": 10, "magnetic_order": "none", "kind_of_order_is_decided_in_this_method": false}, "notes_on_the_results": {"notes": ["The plasma frequency is 5.07 eV along b, 3.07 along a and 2.35 along c, with a root mean square of 3.68. On their own k-mesh, these sums have 0.99 states per eV and atom at the Fermi level.", "The resistivity times λ is 6.26 × 10⁻¹⁶ Ω m² along b, 16.4 along a and 26.4 along c, with a harmonic mean of 11.6."]}, "run_times": {"this_property": ["r²SCAN single point with band energies (8 atoms, 420 k-points, bands at 128 k-points): 20 s on 4 vCPUs (AMD EPYC).", "r²SCAN single point with band energies, 4 runs (8 atoms, 420 k-points): from 10 s (bands at 300 k-points) to 12 s (bands at 320 k-points) on 16 vCPUs (AMD EPYC), summing to 45 s.", "BoltzTraP2, band interpolation and Boltzmann transport, 3 runs (8 atoms, 5 bands): from 5 s (128 irreducible k-points) to 9 s (784 irreducible k-points) on 4 vCPUs (AMD EPYC), summing to 19 s.", "Together these used 15 vCPU-minutes."]}}